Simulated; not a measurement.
{"formula": "Zn2GeSiN4", "space_group": "P2_1", "property": "point defect", "of": {"defect": "Al on Zn's site", "site": ["Zn", "2a", 0.4106, 0.5009, 0.8788]}, "method": {"name": "r²SCAN supercell at one k-point, searched from several starting structures in PBEsol, corrected for its size, and set against HSE06's band edges", "program": "VASP 6.6.1, with our DFT code for the band edges and the permittivity, and pydefect 0.10.1 for the correction"}, "notes": ["Charges from +1 to −1 were calculated, in a supercell of 64 atoms whose images lie 9.7 Å apart. There, at one mean-value k-point, away from Γ, VASP relaxed twelve defect structures with PBEsol, and then, with r²SCAN, the best at each charge that the defect held. A relaxation stops, often at its first step in the second functional, once it is predicted to gain under 4 meV more in the first or 8 meV in the second, and that gain is counted. One that runs out of steps may have up to 50 meV left. The size correction (after Kumagai and Oba) uses a static permittivity of 9.3 to 10.1 by axis. Of two sites it is on the one that is lowest at a charge of +1, by 0.08 eV in PBEsol. Its other charges were started only there, and on another site its levels may differ.", "The remaining notes are on the crystal's structure and ground state.", "The gap in r²SCAN is typically 20 to 30% too narrow, by our tests."], "caution": "Some of these results are doubtful; see the notes after them.", "values": {"host_band_gap_eV": 4.16, "stable_charges": [1, 0], "transition_levels": [{"charges": "+1/0", "above_valence_band_eV": 4.12, "below_conduction_band_eV": 0.04, "kind": "shallow donor"}], "formation_energy_with_fermi_level_at_valence_band_top_eV": {"+1": -1.97, "0": 2.15}, "formation_energy_with_fermi_level_in_mid_gap_eV": 0.11, "growth_for_these_energies": {"chemical_potentials_from_elements_at_0_K_eV": {"Al": -2.59, "Zn": 0.0}, "in_equilibrium_with": ["the phases into which the crystal would decompose, in its place", "elemental Ge", "elemental Zn", "solid ZnGeN₂ from the Materials Project", "solid AlN from the Materials Project"]}}, "structure": {"cell": {"a": 5.343, "b": 5.098, "c": 6.342, "beta": 90.25}, "sites": [["Zn", "2a", 0.0787, 0, 0.3721], ["Zn", "2a", 0.4106, 0.5009, 0.8788], ["Ge", "2a", 0.4245, 0.503, 0.3704], ["Si", "2a", 0.0742, -0.0011, 0.8786], ["N", "2a", 0.0573, 0.3423, 0.9035], ["N", "2a", 0.091, 0.4007, 0.3482], ["N", "2a", 0.3864, 0.8991, 0.8603], ["N", "2a", 0.4361, 0.8653, 0.3879]], "relaxed_in": "r²SCAN", "starting_structure": "a calculated one from the Materials Project"}, "ground_state": {"method": "r²SCAN", "program": "our DFT code", "energy_above_hull_meV_per_atom": 6, "magnetic_order": "none"}, "notes_on_the_results": {"notes": ["Aligned by the mean electrostatic potential, HSE06's valence-band top lies 0.68 eV below r²SCAN's, and its conduction-band bottom 0.26 eV above r²SCAN's, whose gap is 3.22 eV with the supercell's settings. Unless it is said below, a deep level stays put while those edges move, so its depth changes by that edge's shift.", "The level (+1/0) is shallow: no deeper state of its electron was found by a search that began in PBEsol, and a hydrogen-like model with a calculated band mass of 0.28 free-electron masses binds it by roughly 0.04 eV.", "At a charge of +1, it has 4 N at 1.90 to 1.94 Å, where Zn had 4 N at 2.01 to 2.06 Å.", "By these energies the crystal can't form from N₂ at 1000 K and 1 bar (−1.03 eV for N), so, of the growths that its competing phases allow, the one that needs the least of that gas is taken, whether or not it is the best. These energies put the crystal 6 meV per atom above its competing phases of other formulas, which is within the functional's error, so it is taken as level with them, which narrows the chemical potentials' range or fixes them.", "At a charge of −1 the extra electrons spread widely from each of the search's usual starting structures that settled in PBEsol, whose conduction band lies too low. So four distorted starting structures were relaxed again at a k-point where that band lies 0.86 eV higher. The lowest structure that kept those electrons localised was relaxed in r²SCAN at the usual k-point, and kept them there too.", "With the Fermi level at the valence-band top, the formation energy is 7.39 eV at a charge of −1. By these runs that charge is never stable, and in a larger cell the defect may not keep it.", "With the Fermi level less than 1.97 eV above the valence-band top its energy is below zero, so it would form until it had pushed the Fermi level back.", "Only the nearest neighbours are listed, so longer bonds may be left out. HSE06 often makes so wide a gap too narrow, by a few tenths of an eV or, in the widest, by over 2 eV, so levels may lie further from one edge or both than is given, and one just inside the true gap may be missed. The edges' error also passes into the formation energies of charged states, and of those with a shallow or localised carrier."], "on_the_method": {"known_error": "Twenty donors' levels were 0.15 eV from measured ones on average, but the seven deeper than 0.1 eV were 0.4 off and the worst 1.4; formation energies were 0.5 eV off for Schottky and Frenkel pairs, nearly all in halides, and a like calculation of neutral oxygen vacancies was 0.8 eV off."}}, "run_times": {"this_property": ["Our DFT code, r²SCAN single point (16 atoms, 54 k-points): 17 s on 4 vCPUs (Intel Xeon Platinum 8259CL).", "Our DFT code, HSE06 single point with band energies (16 atoms, 36 k-points, bands at 3 k-points): 67 s on 16 vCPUs (Intel Xeon).", "Our DFT code, r²SCAN single point with band energies (16 atoms, 108 k-points, bands at 4 k-points): 25 s on 4 vCPUs (Intel Xeon 6975P-C).", "Our DFT code, r²SCAN DFPT Γ-point phonons, permittivity and Born charges with their ground state (16 atoms, 54 k-points, further k-points of its own for the field's response): 1.7 min on 4 vCPUs (Intel Xeon 6975P-C).", "pydefect, finite-size charge corrections, 15 runs: 2 to 3 s each on 4 vCPUs (AMD EPYC), summing to 44 s.", "Its runs, timed or not, include those on the perfect crystal, and any on an element, but not those behind its hull of competing phases."]}}